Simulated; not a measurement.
{"series": "Ions by the loss of H from SiHFₙI, in the gas", "what_changes": "the number of F ligands, n", "about": "These values are gathered from the members' own records, and the series may have further members that aren't given here. A pair of members is compared in the methods that have both. The methods disagree on it if two put it in opposite orders, each by more than any stated margin, and it's otherwise too close to tell if one is within that margin. Signs are counted likewise. A percentage is null where the mean size is within the margin. Agreement between methods doesn't show that they're right.", "quantities": [{"quantity": "the threshold at 0 K of dissociative attachment, with the electron on what is lost, in eV", "methods_and_checks": ["A threshold is the least energy that an electron has to bring for the parts at rest, with no barrier or resonance calculated, and a negative one means that the step gives out energy. Single points in PySCF, in a triple-zeta basis with diffuse functions (quadruple zeta for CCSD(T)), on ωB97X-D3(BJ) structures, with a shared spin–orbit shift and, unless the value is vertical, zero-point energy. A member may never have been made. Each ion has the lowest form that any start reached. Other isomers weren't searched for, and may lie lower. Thresholds of attachment aren't checked against measurements."], "members": [{"member": "e⁻ + SiHI → SiI + H⁻", "ωB97M-V": 2.33, "PBE0-D3(BJ)": 2.31, "r²SCAN-D4": 2.23, "B2GP-PLYP-D3(BJ)": 2.44, "CCSD(T)": 2.32}, {"member": "e⁻ + SiHFI → SiFI + H⁻", "ωB97M-V": 1.04, "PBE0-D3(BJ)": 1.43, "r²SCAN-D4": 1.48, "B2GP-PLYP-D3(BJ)": 1.43, "CCSD(T)": 1.22}, {"member": "e⁻ + SiHF2I → SiF2I + H⁻", "ωB97M-V": 3.21, "PBE0-D3(BJ)": 3.16, "r²SCAN-D4": 3.07, "B2GP-PLYP-D3(BJ)": 3.36, "CCSD(T)": 3.27}], "agreement": {"margin": 0.05, "all methods": {"on_each_member's_sign": {"agree": 3, "disagree": 0}, "on_each_pair's_order": {"agree": 3, "disagree": 0}}, "PBE0-D3(BJ) against ωB97M-V": {"on_each_member's_sign": {"agree": 3, "disagree": 0}, "on_each_pair's_order": {"agree": 3, "disagree": 0}, "mean_difference": 0.107, "mean_absolute_difference_as_percent_of_the_mean_size": 7.0, "mean_absolute_difference_in_changes_between_members_as_percent_of_their_mean_size": 20.3}, "r²SCAN-D4 against ωB97M-V": {"on_each_member's_sign": {"agree": 3, "disagree": 0}, "on_each_pair's_order": {"agree": 3, "disagree": 0}, "mean_difference": 0.0667, "mean_absolute_difference_as_percent_of_the_mean_size": 10.3, "mean_absolute_difference_in_changes_between_members_as_percent_of_their_mean_size": 26.7}, "B2GP-PLYP-D3(BJ) against ωB97M-V": {"on_each_member's_sign": {"agree": 3, "disagree": 0}, "on_each_pair's_order": {"agree": 3, "disagree": 0}, "mean_difference": 0.217, "mean_absolute_difference_as_percent_of_the_mean_size": 9.9, "mean_absolute_difference_in_changes_between_members_as_percent_of_their_mean_size": 12.9}, "CCSD(T) against ωB97M-V": {"on_each_member's_sign": {"agree": 3, "disagree": 0}, "on_each_pair's_order": {"agree": 3, "disagree": 0}, "mean_difference": 0.0767, "mean_absolute_difference_as_percent_of_the_mean_size": 3.8, "mean_absolute_difference_in_changes_between_members_as_percent_of_their_mean_size": 8.8}}}, {"quantity": "the threshold at 0 K of dissociative ionisation, in eV", "methods_and_checks": ["A threshold is the least energy that an electron has to bring for the parts at rest, with no barrier or resonance calculated, and a negative one means that the step gives out energy. Single points in PySCF, in a triple-zeta basis with diffuse functions (quadruple zeta for CCSD(T)), on ωB97X-D3(BJ) structures, with a shared spin–orbit shift and, unless the value is vertical, zero-point energy. A member may never have been made. Each ion has the lowest form that any start reached. Other isomers weren't searched for, and may lie lower. The check that follows covers only the members that are marked as within it. On 16 measured thresholds of dissociative ionisation (of halomethanes, three hydrides and three carbonyls), ωB97M-V is off by a mean of 0.25 eV (2.1%), which passes the limit of 3% that was set beforehand, as do its trends."], "members": [{"member": "e⁻ + SiHI → SiI⁺ + H + 2 e⁻", "ωB97M-V": 10.18, "PBE0-D3(BJ)": 10.22, "r²SCAN-D4": 10.26, "B2GP-PLYP-D3(BJ)": 10.1, "CCSD(T)": 10.22}, {"member": "e⁻ + SiHFI → SiFI⁺ + H + 2 e⁻", "ωB97M-V": 11.27, "PBE0-D3(BJ)": 11.33, "r²SCAN-D4": 11.36, "B2GP-PLYP-D3(BJ)": 11.27, "CCSD(T)": 11.37}, {"member": "e⁻ + SiHF2I → SiF2I⁺ + H + 2 e⁻", "ωB97M-V": 12.03, "PBE0-D3(BJ)": 11.97, "r²SCAN-D4": 12.0, "B2GP-PLYP-D3(BJ)": 11.95, "CCSD(T)": 12.06}], "agreement": {"margin": 0.05, "all methods": {"on_each_member's_sign": {"agree": 3, "disagree": 0}, "on_each_pair's_order": {"agree": 3, "disagree": 0}}, "PBE0-D3(BJ) against ωB97M-V": {"on_each_member's_sign": {"agree": 3, "disagree": 0}, "on_each_pair's_order": {"agree": 3, "disagree": 0}, "mean_difference": 0.0133, "mean_absolute_difference_as_percent_of_the_mean_size": 0.5, "mean_absolute_difference_in_changes_between_members_as_percent_of_their_mean_size": 6.5}, "r²SCAN-D4 against ωB97M-V": {"on_each_member's_sign": {"agree": 3, "disagree": 0}, "on_each_pair's_order": {"agree": 3, "disagree": 0}, "mean_difference": 0.0467, "mean_absolute_difference_as_percent_of_the_mean_size": 0.6, "mean_absolute_difference_in_changes_between_members_as_percent_of_their_mean_size": 6.5}, "B2GP-PLYP-D3(BJ) against ωB97M-V": {"on_each_member's_sign": {"agree": 3, "disagree": 0}, "on_each_pair's_order": {"agree": 3, "disagree": 0}, "mean_difference": -0.0533, "mean_absolute_difference_as_percent_of_the_mean_size": 0.5, "mean_absolute_difference_in_changes_between_members_as_percent_of_their_mean_size": 4.3}, "CCSD(T) against ωB97M-V": {"on_each_member's_sign": {"agree": 3, "disagree": 0}, "on_each_pair's_order": {"agree": 3, "disagree": 0}, "mean_difference": 0.0567, "mean_absolute_difference_as_percent_of_the_mean_size": 0.5, "mean_absolute_difference_in_changes_between_members_as_percent_of_their_mean_size": 3.8}}}, {"quantity": "the threshold at 0 K of dissociative attachment, with the electron on what remains, in eV", "methods_and_checks": ["A threshold is the least energy that an electron has to bring for the parts at rest, with no barrier or resonance calculated, and a negative one means that the step gives out energy. Single points in PySCF, in a triple-zeta basis with diffuse functions (quadruple zeta for CCSD(T)), on ωB97X-D3(BJ) structures, with a shared spin–orbit shift and, unless the value is vertical, zero-point energy. A member may never have been made. Each ion has the lowest form that any start reached. Other isomers weren't searched for, and may lie lower. Thresholds of attachment aren't checked against measurements."], "members": [{"member": "e⁻ + SiHI → SiI⁻ + H", "ωB97M-V": 1.67, "PBE0-D3(BJ)": 1.32, "r²SCAN-D4": 1.28, "B2GP-PLYP-D3(BJ)": 1.51, "CCSD(T)": 1.52}, {"member": "e⁻ + SiHFI → SiFI⁻ + H", "ωB97M-V": 0.72, "PBE0-D3(BJ)": 0.73, "r²SCAN-D4": 0.83, "B2GP-PLYP-D3(BJ)": 0.8, "CCSD(T)": 0.79}, {"member": "e⁻ + SiHF2I → SiF2I⁻ + H", "ωB97M-V": 0.96, "PBE0-D3(BJ)": 0.98, "r²SCAN-D4": 1.08, "B2GP-PLYP-D3(BJ)": 1.07, "CCSD(T)": 1.12}], "agreement": {"margin": 0.05, "all methods": {"on_each_member's_sign": {"agree": 3, "disagree": 0}, "on_each_pair's_order": {"agree": 3, "disagree": 0}}, "PBE0-D3(BJ) against ωB97M-V": {"on_each_member's_sign": {"agree": 3, "disagree": 0}, "on_each_pair's_order": {"agree": 3, "disagree": 0}, "mean_difference": -0.107, "mean_absolute_difference_as_percent_of_the_mean_size": 11.3, "mean_absolute_difference_in_changes_between_members_as_percent_of_their_mean_size": 38.9}, "r²SCAN-D4 against ωB97M-V": {"on_each_member's_sign": {"agree": 3, "disagree": 0}, "on_each_pair's_order": {"agree": 3, "disagree": 0}, "mean_difference": -0.0533, "mean_absolute_difference_as_percent_of_the_mean_size": 18.5, "mean_absolute_difference_in_changes_between_members_as_percent_of_their_mean_size": 53.7}, "B2GP-PLYP-D3(BJ) against ωB97M-V": {"on_each_member's_sign": {"agree": 3, "disagree": 0}, "on_each_pair's_order": {"agree": 3, "disagree": 0}, "mean_difference": 0.01, "mean_absolute_difference_as_percent_of_the_mean_size": 10.4, "mean_absolute_difference_in_changes_between_members_as_percent_of_their_mean_size": 28.4}, "CCSD(T) against ωB97M-V": {"on_each_member's_sign": {"agree": 3, "disagree": 0}, "on_each_pair's_order": {"agree": 3, "disagree": 0}, "mean_difference": 0.0267, "mean_absolute_difference_as_percent_of_the_mean_size": 11.3, "mean_absolute_difference_in_changes_between_members_as_percent_of_their_mean_size": 32.6}}}]}